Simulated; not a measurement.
{"formula": "Mg3InGaO6", "space_group": "R3m", "property": "lattice thermal conductivity", "of": {"temperature_K": 600}, "method": {"name": "the phonons' Boltzmann equation with three-phonon, four-phonon and isotope scattering, and wave-like tunnelling between branches, on forces from r²SCAN", "program": "The DFT code, phono3py 4.13 and FourPhonon 1.3, with our own scripts for the force constants", "known_error": "In our test of r²SCAN near 300 K on 44 crystals that are bonded in three dimensions, it lay typically 13% above single crystals' measured values and 50% above polycrystals', and one in ten was off by a factor of 2."}, "notes": ["The crystal is taken as perfectly ordered, and any mixing of its elements on one kind of site, as in a solid solution, would usually lower the conductivity, and greatly if their masses differ widely.", "The conductivity is a mean over directions, for the perfect lattice as it is at 0 K, whether or not that survives to this temperature.", "The force constants were fitted to the forces in 128 randomly displaced supercells, with Born charges found by perturbation theory with r²SCAN.", "The strongest bonds set the cubic forces' share, which says little of a loosely held atom.", "The carriers' medians are weighted by the heat that each mode carries, and that of the free path needn't be the product of the other two. These medians follow whichever modes still carry the heat, so more scattering can raise them.", "The carriers' speed along a direction is only its part that way, and the figures that name no direction are of the mean.", "Branches are counted from the lowest at each wavevector.", "The phonons' mesh has 867 wavevectors, and a listed mode's share of the heat is that of all its equivalent wavevectors together. The modes nearest Γ also stand for the longer waves that the mesh misses, so their shares, and those of the lowest frequencies, depend on the mesh.", "Tunnelling between branches is in the conductivity, and is left out of the shares of the heat and of the medians.", "Wavevectors q are in the reciprocal axes of the conventional cell.", "The remaining notes are on the crystal's structure and ground state.", "The gap in r²SCAN is typically 20 to 30% too narrow, by our tests."], "structure": {"cell": {"a": 3.319, "c": 40.596}, "sites": [["Mg", "3a", 0, 0, 0], ["Mg", "3a", 0, 0, 0.1208], ["Mg", "3a", 0, 0, 0.5169], ["In", "3a", 0, 0, 0.2584], ["Ga", "3a", 0, 0, 0.3941], ["O", "3a", 0, 0, 0.0612], ["O", "3a", 0, 0, 0.1692], ["O", "3a", 0, 0, 0.3467], ["O", "3a", 0, 0, 0.4418], ["O", "3a", 0, 0, 0.5654], ["O", "3a", 0, 0, 0.9519]], "relaxed_in": "r²SCAN", "starting_structure": "a calculated one, made by putting other elements into a structure from the Materials Project or the Crystallography Open Database and relaxing it with the learned potential PET-OMat"}, "values": {"conductivity_W_per_m_K": 10, "conductivity_by_axis_W_per_m_K": {"a": 12, "b": 12, "c": 4.9}, "isotopically_pure_conductivity_W_per_m_K": 10, "conductivity_in_100_nm_grains_W_per_m_K": 7.0, "conductivity_by_axis_within_one_100_nm_grain_W_per_m_K": {"a": 9.2, "b": 9.2, "c": 2.6}, "frequency_below_which_heat_is_carried_in_100_nm_grains_cm-1": {"50%": 132, "90%": 326}, "percent_of_heat_by_the_lowest_three_branches_in_100_nm_grains": 40, "lattice_thermal_diffusivity_mm2_per_s": 3.1, "isochoric_heat_capacity_MJ_per_m3_K": 3.26, "heat_carriers": {"median_free_path_nm": 20, "median_speed_km_per_s": 3.4, "median_lifetime_ps": 6.1, "percent_of_heat_capacity_that_carries_half_the_heat": 1.7}, "heat_carriers_along_the_best_direction": {"median_speed_km_per_s": 2.7, "median_lifetime_ps": 4.6, "percent_of_heat_capacity_that_carries_half_the_heat": 1.7}, "heat_carriers_along_the_worst_direction": {"median_speed_km_per_s": 2.6, "median_lifetime_ps": 19, "percent_of_heat_capacity_that_carries_half_the_heat": 0.08}, "frequency_below_which_heat_is_carried_cm-1": {"50%": 91, "90%": 287}, "percent_of_heat_by_frequency_cm-1": {"0 to 50": 30, "50 to 100": 22, "100 to 150": 17, "150 to 200": 8, "200 to 250": 7, "250 to 300": 7, "300 to 350": 3, "350 to 400": 3, "over 400": 3}, "percent_of_heat_by_branch": {"1": 17, "2": 24, "3": 12, "4": 6, "5": 8, "6": 4, "7 to 33": 28}, "modes_that_carry_the_most_heat": [{"branch": 2, "at": "q = (1/17, 0, 0)", "equivalent_wavevectors": 6, "frequency_cm-1": 24, "speed_km_per_s": 3.7, "lifetime_ps": 120, "percent_of_heat": 6.3}, {"branch": 3, "at": "q = (1/17, 0, 0)", "equivalent_wavevectors": 6, "frequency_cm-1": 49, "speed_km_per_s": 6.9, "lifetime_ps": 29, "percent_of_heat": 5.2}, {"branch": 1, "at": "q = (1/17, 0, 0)", "equivalent_wavevectors": 6, "frequency_cm-1": 23, "speed_km_per_s": 3.4, "lifetime_ps": 85, "percent_of_heat": 3.6}, {"branch": 1, "at": "q = (1/17, 0, 1)", "equivalent_wavevectors": 6, "frequency_cm-1": 39, "speed_km_per_s": 3.4, "lifetime_ps": 61, "percent_of_heat": 2.8}, {"branch": 2, "at": "q = (0, 0, 1)", "equivalent_wavevectors": 2, "frequency_cm-1": 29, "speed_km_per_s": 3.3, "lifetime_ps": 83, "percent_of_heat": 1.7}, {"branch": 1, "at": "q = (0, 0, 1)", "equivalent_wavevectors": 2, "frequency_cm-1": 29, "speed_km_per_s": 3.3, "lifetime_ps": 83, "percent_of_heat": 1.7}, {"branch": 1, "at": "q = (1/17, 1/17, 1)", "equivalent_wavevectors": 12, "frequency_cm-1": 50, "speed_km_per_s": 3.4, "lifetime_ps": 23, "percent_of_heat": 1.6}, {"branch": 5, "at": "q = (0, 1/17, 1)", "equivalent_wavevectors": 6, "frequency_cm-1": 74, "speed_km_per_s": 5.7, "lifetime_ps": 12, "percent_of_heat": 1.6}], "heat_capacity_weighted_anharmonic_linewidth_percent_of_frequency": 2.5, "cubic_forces_at_classical_thermal_displacements_percent_of_harmonic": 24, "four_phonon_percent_of_heat_carrying_phonons_scattering": 14, "tunnelling_percent_of_conductivity": 5}, "ground_state": {"method": "r²SCAN", "program": "dft", "energy_above_hull_meV_per_atom": 52, "magnetic_order": "none"}, "notes_on_the_results": {"notes": ["The conductivity would be 21% higher without four-phonon scattering, and 1% lower in the relaxation-time approximation.", "Our own correction for the longest sound waves, which phono3py's mesh samples poorly, gives 11% of the conductivity.", "The grains' walls are taken to scatter every phonon. The conductivity in grains includes 0.53 W/(m K) of tunnelling, which was calculated again with the walls' scattering added to the modes' widths. The values by axis within one grain include tunnelling.", "Tunnelling isn't calculated again for the mean values without four-phonon scattering and with one isotope of each element, but is held at 0.53 W/(m K).", "By the fitted force constants, the lowest optical mode at Γ is 64 cm⁻¹, moving the atoms mostly perpendicular to c, with 46% of its kinetic energy on In, 23% on Ga and 21% on O; and the lowest mode of the waves that double the cell, at q = (0, 0, 3/2), is 40 cm⁻¹, moving the atoms mostly perpendicular to c, with 33% of its kinetic energy on In, 26% on Ga, 25% on O and 16% on Mg. A mode can be low because its atoms are heavy, so these shares needn't show which atom is held most loosely.", "A separate calculation of its harmonic spectrum, by frozen waves, found no imaginary mode at its own wavevectors."]}, "run_times": {"this_property": ["Drawing of randomly displaced supercells: 1 s on 4 vCPUs (Intel Xeon).", "r²SCAN single point, 130 runs: from 6 s (33 atoms, 8 k-points) to 26 s (44 atoms, 12 k-points) on 4 vCPUs (AMD EPYC), summing to 28 min.", "r²SCAN single point, 2 runs (55 atoms, 12 k-points): 9 to 10 s each on 16 vCPUs (AMD EPYC).", "r²SCAN DFPT permittivity and Born charges with their ground state (11 atoms, 128 k-points, further k-points of its own for the field's response): 14 s on 16 vCPUs (AMD EPYC).", "phono3py and FourPhonon, phonon Boltzmann transport with three-phonon scattering and randomly sampled four-phonon processes, after a fit of force constants to given forces (11 atoms, 867 three-phonon q-points): 4.4 min on 16 vCPUs (AMD EPYC).", "Together these used 3.2 vCPU-hours."]}}